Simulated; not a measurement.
{"formula": "CsHF2", "space_group": "I4/mcm", "property": "relaxed structure and formation energy", "method": {"name": "r²SCAN", "program": "dft", "known_error": "On oxides and halides in our tests, it missed measured formation enthalpies by 0.07 eV per atom and volumes by 1% on average. Its competing phases and elements may have used any of our builds. Put on one zero, their energies agreed within 0.13 meV per atom in nine of ten, but about one magnetic run in fifty ended in another state."}, "notes": ["A learned potential took the relaxation's first steps, and DFT finished it. No distortion of lower symmetry was looked for, except any that an order of spins or orbitals brings, so the crystal may be unstable against one.", "The hull is built from a list of measured and predicted phases of these elements, in the same method. Most of those were relaxed by a learned potential and then loosely by DFT, which in a few left the potential's cell as it was.", "The formation energy leaves out zero-point energy, which matters with so much hydrogen.", "The formation energy is relative to bcc Cs, H₂ molecules and F₂ molecules.", "The gap of a halide in r²SCAN is typically 25 to 35% too narrow, by our tests."], "caution": "Some of these results are doubtful; see the notes after them.", "values": {"formation_energy_eV_per_atom": -2.412, "energy_above_hull_meV_per_atom": 0, "cohesive_energy_eV_per_atom": 3.61, "band_gap_eV": 7.33, "gap_is_direct": true, "least_direct_gap_eV": 7.33, "density_g_per_cm3": 3.91, "volume_Å3_per_atom": 18.27, "magnetic_order": "none", "dimensions_of_bonding": 3, "is_polar": false, "nearest_neighbours_Å": {"H–F": 1.14, "Cs–F": 3.09}, "neighbours": {"Cs": "8 F at 3.09 Å", "H": "2 F at 1.14 Å (180° apart)", "F": "1 H at 1.14 Å and 4 Cs at 3.09 Å"}, "shortest_distances_of_other_pairs_Å": {"Cs–Cs": 3.91}, "lowest_mixture_of_other_formulas": [{"formula": "CsH2F3", "space_group": "P2_12_12_1", "share_of_atoms": 0.75, "formation_energy_eV_per_atom": -2.204, "structure_is_from": "the Materials Project"}, {"formula": "CsF", "space_group": "Fm-3m", "share_of_atoms": 0.25, "formation_energy_eV_per_atom": -2.856, "structure_is_from": "the Materials Project"}], "energy_above_that_mixture_meV_per_atom": -46}, "measured": ["The measured enthalpy of formation is −2.394 eV per atom, at 298 K, taken here to be of the form with space group I4/mcm (assessed by Wagman et al., NBS Technical Note 270-8, 1981).", "The measured heat capacity is 21.82 J/(K·mol of atoms), at 298 K (assessed by Wagman et al., NBS Technical Note 270-8, 1981).", "The measured standard entropy is 33.8 J/(K·mol of atoms), at 298 K (assessed by Wagman et al., NBS Technical Note 270-8, 1981).", "A measured enthalpy of formation is usually for about 298 K, and from the elements in their standard states. It includes zero-point motion and the heat that the compound and its elements take up from 0 K, which a calculated formation energy leaves out.", "Measured: density 3.86 g/cm³ (tetragonal, 298 K).", "Measured: density 3.86 g/cm³.", "Measured: formation enthalpy -923.8 kJ/mol, or -2.394 eV/atom (single crystal, 298 K).", "Measured: formation enthalpy -923.9 kJ/mol, or -2.394 eV/atom (298.15 K, evaluated thermochemical table).", "Measured: formation enthalpy -923.8 kJ/mol (single crystal, 298 K)."], "structure": {"cell": {"a": 6.116, "c": 7.815}, "sites": [["Cs", "4a", 0, 0, 0.25], ["H", "4d", 0, 0.5, 0], ["F", "8h", 0.1316, 0.6316, 0]], "relaxed_in": "r²SCAN", "before_relaxation": {"source": "a calculated one from the Materials Project", "space_group": "I4/mcm", "cell": {"a": 6.113, "c": 7.778}, "sites": [["Cs", "4a", 0, 0, 0.25], ["H", "4d", 0, 0.5, 0], ["F", "8h", 0.132, 0.632, 0]]}}, "notes_on_the_results": {"notes": ["Another structure of this formula, one built by analogy with a form of NaHF₂, in space group R-3m, lies 22 meV per atom above the crystal.", "Not all of this formula's structures in our list were calculated, and another may lie nearer to the crystal in energy than the one that is 22 meV per atom higher.", "The relaxed crystal is itself among the listed phases, one from the Materials Project, and the Materials Project or the COD lists a sample in its space group.", "No moments survive from a start with parallel spins.", "The band gap is direct, at Γ."]}, "run_times": {"relaxation_and_ground_state": ["r²SCAN single point, 2 runs (8 atoms): 6 s (75 k-points, spin-polarised) and 7 s (7×7×7 k-mesh) on 4 vCPUs (AMD EPYC).", "r²SCAN relaxation (8 atoms, 75 k-points, 5 steps): 7 s on 4 vCPUs (AMD EPYC).", "r²SCAN single point with band energies, 2 runs (8 atoms, 75 k-points): 4 s (bands at 3 k-points) and 8 s (bands at 59 k-points) on 4 vCPUs (AMD EPYC).", "Together these used 2.1 vCPU-minutes."]}}